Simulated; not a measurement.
{"fragment": "HCO", "formula": "CHO", "covered_by": "CO*, 4 in the cell, or 3.9 a nm²", "face": "Ir(111)", "about": "Part of a network of reactions for the thermal atomic layer deposition of Ir on itself. The slab was cut from the crystal at rev-vdW-DF2's lattice (a = 3.859 Å), and is 11.1 Å thick, with its lowest 67% of atoms held. In rev-vdW-DF2's tests of this slab with Cl, CO and an adatom, a finer k-mesh than the energies' moved an energy of adsorption by up to 0.02 eV (1.0%), a wider cell (where the site was the same) by 0.05 eV (2.3%), and more held layers by 0.06 eV (2.9%), where the percentages are of those energies' mean size.", "method": "Plane-wave PAW DFT in our DFT code. rev-vdW-DF2 made the structures and vibrations, from starts that learned potentials proposed, and r²SCAN+rVV10, optB88-vdW and RPBE are single points on those structures. optB88-vdW is close kin to rev-vdW-DF2, so their agreement shows little. RPBE has no dispersion, so it binds large fragments too weakly, to the slab and to each other. A star marks what is adsorbed. Energies are electronic, with no zero-point energy unless they say so. PET-MAD ran with D3 dispersion. The slab is Ir96, with its lowest 64 atoms held, in a cell of 1.03 nm² by 27.5 Å, with a dipole correction. Its k-mesh is 2×2 shifted for structures and 3×3 shifted for energies, which are extrapolated from a Gaussian smearing of 0.2 eV. Each energy had a search for lower electronic states. rev-vdW-DF2's also tested for a magnet, and the other methods have spin only where it found one. In a bond or a structure the slab's atoms are marked (s) and the layer's (l), and z is from the slab's highest atom under the layer alone. Atoms count as bonded within 1.22 times the sum of their covalent radii plus 0.1 Å, and hollows of different stacking aren't told apart. Wavenumbers are with the slab held still, so by the reduced mass the stretch of a bond to one of its atoms is too low, by up to about half where that atom is much the lighter. The layer is held still too, so the stretch of a heavy atom's bond to one of its light atoms can be several times too low. The layer's copies are spectators, and whatever the equation names is added to them. Every structure has that same count, which stay whole on the slab but are arranged anew, and its energy is taken against the layer alone, as its own search arranged it, which needn't be the lowest way. What is added can squeeze the spectators into the rest of a small cell, which can cost more than on a wide face at this coverage. Only a metal atom that is added, bare or in a complex, may bond to spectators, and not if one of its ligands is their like. Any other bond to one counts as another species, and so as another step. Whether such a layer would form, or last at a process's temperature, isn't tested here.", "the_layer_alone_in_rev-vdW-DF2": {"copies_by_their_bonds": {"C to 1 Ir": 4}}, "known_errors": ["Against 9 binding energies of H, O and small molecules on Ru, Rh and Ir, derived from measurements, the mean absolute error was 0.33 eV (29% of the mean size) in rev-vdW-DF2, 0.49 (43%) in r²SCAN+rVV10, 0.33 (29%) in optB88-vdW and 0.29 (25%) in RPBE. In rev-vdW-DF2, all of them were too strong. RPBE's error is mostly that of NH₃ and two alkanes, which it binds too weakly or not at all. In rev-vdW-DF2, 7 differences between them of over 0.2 eV (0.61 on average) were 25% off, and 100% had the right sign. So rev-vdW-DF2 missed our pass mark (0.2 eV and 25%, with differences under 50% off and 85% right in sign). Trends between faces are barely tested. No measured case had a halogen, a precursor or a large ligand, or was on Mo or a compound.", "That check is of clean faces. Among spectators only two values were checked, water's binding among O on Ru and CO's barrier to burning among O on Rh (with 0.44 of a layer, against the measured 0.5), and the mean absolute error was 0.18 eV (20% of the mean size) in rev-vdW-DF2, 0.33 (37%) in r²SCAN+rVV10, 0.18 (21%) in optB88-vdW and 0.27 (30%) in RPBE. These are too few for a pass.", "A lower arrangement may exist. A fragment that is no step's reactant has seldom had such a start.", "Of 161 random states and tops on covered faces, a search twice as long from another seed found one lower by over 0.1 eV for 29 (18%), by 1.12 eV at most, and only a higher one for 25. It found one for 1 of the 2 that had none.", "In 14 random cases with no spin in the narrower cells, VASP's r²SCAN+rVV10 gave the saddles' heights over their two ends within 0.008 eV of this program's on average (1.0% of their mean size), and 0.04 eV at worst."], "search": "The learned potential PET-MAD relaxed 72 starts, and then 32 changes to the lowest. Some were set aside, as it broke up (3 starts). Another learned potential relaxed the lowest again. DFT relaxed 5 of the proposed structures.", "reaction": "CH4(g) + H2O(g) → HCO* + 2.5 H2(g)", "its_energy_eV": {"covered": {"rev-vdW-DF2": 1.33, "r²SCAN+rVV10": 1.36, "optB88-vdW": 1.29, "RPBE": 2.11, "range": "0.82 eV, 54% of their mean size (0.07 eV without RPBE)", "signs": "agree"}, "clean": {"rev-vdW-DF2": 1.14, "r²SCAN+rVV10": 1.19, "optB88-vdW": 1.09, "RPBE": 1.79}}, "rise_from_the_clean_face_eV": {"rev-vdW-DF2": 0.19, "r²SCAN+rVV10": 0.17, "optB88-vdW": 0.19, "RPBE": 0.32, "range": "0.15 eV, 69% of their mean size (0.02 eV without RPBE)", "signs": "agree"}, "in_rev-vdW-DF2": {"bonded": "C to 1 Ir; O to 1 Ir", "bonded_on_the_clean_face": "C to 1 Ir; O to 1 Ir", "bonds_to_the_slab_Å": {"C1–Ir(s)": [1.96], "O3–Ir(s)": [2.17]}, "own_bonds_Å": {"C1–H2": 1.11, "C1–O3": 1.26}, "bader_charge_e": -0.25, "bader_charges_e": {"C1": 0.67, "H2": 0.1, "O3": -1.02}, "work_function_eV": {"the_layer_alone": 5.99, "with_it": 5.81}, "wavenumbers_cm-1": "121 233 268 391 626 811 1218 1379 2897", "to_the_nearest_spectators_Å": ["H2–O(l) 2.75", "O3–C(l) 3.15", "O3–C(l) 4.78"], "structure_Å": "C1 0.00 0.00 1.73; H2 0.60 0.05 2.67; O3 -1.25 -0.03 1.87; Ir(s) 0.77 -0.04 -0.07; Ir(s) -1.92 -0.06 -0.19; O(l) 3.33 0.25 2.96; C(l) -3.31 2.36 1.84; C(l) -1.90 -4.77 1.84"}, "run_times": ["a search for a fragment's layers with the learned potential PET-MAD (136 atoms): 3,047 s on 16 vCPUs (AMD EPYC).", "anneals by molecular dynamics, and relaxations with a learned potential, and not DFT (104 atoms): 102 s on one shared H100.", "relaxations with a learned potential, and not DFT, 2 runs (104 to 107 atoms): 1 s each on one shared H100.", "rev-vdW-DF2 relaxation of a slab in our DFT code, 10 runs (104 to 107 atoms): 62 to 162 s each on 16 vCPUs (AMD EPYC).", "rev-vdW-DF2 single point on a slab in our DFT code, with a search for lower electronic states, 3 runs (104 to 107 atoms): 61 to 761 s each on 16 vCPUs (AMD EPYC, Intel Xeon).", "a search for a fragment's poses with the learned potential PET-MAD (99 atoms): 181 s on 16 vCPUs (AMD EPYC).", "a search for a fragment's poses among spectators with the learned potential PET-MAD (107 atoms): 268 s on 16 vCPUs (Intel Xeon).", "r²SCAN+rVV10 single point on a slab in our DFT code, with a search for lower electronic states, 2 runs (104 to 107 atoms): 226 to 524 s each on 16 vCPUs (AMD EPYC, Intel Xeon).", "optB88-vdW single point on a slab in our DFT code, with a search for lower electronic states, 2 runs (104 to 107 atoms): 69 to 188 s each on 16 vCPUs (AMD EPYC, Intel Xeon).", "RPBE single point on a slab in our DFT code, with a search for lower electronic states, 2 runs (104 to 107 atoms): 55 to 72 s each on 16 vCPUs (AMD EPYC).", "rev-vdW-DF2 force constants of an adsorbate by finite differences in our DFT code (107 atoms): 1,057 s on 16 vCPUs (AMD EPYC)."]}